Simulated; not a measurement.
{"formula": "CsNaTl2Br8", "space_group": "I-4", "property": "Bader charges", "method": {"name": "r²SCAN+rVV10, with Bader's analysis of the density", "program": "our DFT code", "known_error": "In our tests on over 100 crystals, our DFT code's and VASP's mean charges of an element differed by 0.01 e in the median, and by about 0.3 e at most, in perchlorates, where our DFT code's match a calculation with all the electrons."}, "notes": ["A Bader charge is not an oxidation state: in a salt it's usually smaller, and in an alloy it also counts how the atoms share the space.", "Our own script averages the atoms' charges, and gives any maximum of the density on a bond between two like atoms of a non-metal or metalloid to those atoms.", "The values leave out spin–orbit coupling.", "The remaining notes are on the crystal's structure and ground state.", "The gap of a halide in r²SCAN+rVV10 is typically 25 to 35% too narrow, by our tests."], "structure": {"cell": {"a": 7.219, "c": 16.51}, "sites": [["Cs", "2a", 0, 0, 0], ["Na", "2c", 0, 0.5, 0.25], ["Tl", "2b", 0, 0, 0.5], ["Tl", "2d", 0, 0.5, 0.75], ["Br", "8g", 0.1565, 0.2433, 0.4059], ["Br", "8g", 0.1809, 0.7584, 0.8273]], "relaxed_in": "r²SCAN+rVV10", "starting_structure": "a calculated one from the Alexandria database"}, "values": {"mean_charges_e": {"Cs": 0.84, "Na": 0.91, "Tl": 1.12, "Br": -0.5}, "mean_basin_volumes_Å3": {"Cs": 36.0, "Na": 11.3, "Tl": 22.8, "Br": 40.8}}, "ground_state": {"method": "r²SCAN+rVV10", "program": "our DFT code", "energy_above_hull_meV_per_atom": 47, "magnetic_order": "none"}, "notes_on_the_results": {"notes": ["The basins leave out 3% of the cell, where the density is under 0.001 electrons per bohr³."]}, "run_times": {"this_property": ["Our DFT code, r²SCAN+rVV10 single point with Bader charges (12 atoms, 5×5×5 k-mesh): 17 s on 16 vCPUs (Intel Xeon)."]}}